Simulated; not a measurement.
{"formula": "Ti12PdZn3", "space_group": "P4/mmm", "property": "plasma frequency and Fermi velocity", "method": {"name": "r²SCAN", "program": "The DFT code and BoltzTraP2 26.3.1", "known_error": "In our tests on 28 metals, its plasma frequencies missed the measured ones by 13% in the median and were mostly too high, most of all in the magnets Fe and FeSn, at 1.7 and 2.6 times the measured."}, "notes": ["BoltzTraP2 interpolated the bands from 1001 irreducible k-points. The sums over the Fermi surface are at 300 K, without spin–orbit coupling, averaged over magnetic domains. The plasma frequency is Drude's, unscreened. All electrons are taken to have one mean free path λ, which isn't calculated. Correlations that make electrons heavier are left out.", "These are the figures of the magnetic order that is given, and can change much with that order.", "The remaining notes are on the crystal's structure and ground state.", "r²SCAN can give a metal moments that are too large, or that the real one lacks, and can choose the wrong order."], "caution": "The crystal's structure or ground state is in some doubt; see the notes after the results.", "structure": {"cell": {"a": 3.997, "c": 16.23}, "sites": [["Ti", "1a", 0, 0, 0], ["Ti", "1b", 0, 0, 0.5], ["Ti", "2g", 0, 0, 0.2527], ["Ti", "4i", 0, 0.5, 0.1278], ["Ti", "4i", 0, 0.5, 0.3762], ["Pd", "1c", 0.5, 0.5, 0], ["Zn", "1d", 0.5, 0.5, 0.5], ["Zn", "2h", 0.5, 0.5, 0.2516]], "relaxed_in": "r²SCAN", "starting_structure": "a calculated one from the Alexandria database"}, "values": {"plasma_frequency_eV": 1.66, "rms_fermi_velocity_1e5_m_per_s": 1.43, "resistivity_times_mean_free_path_1e-16_ohm_m2": 28.7, "lowest_plasma_frequency_eV": 1.35, "highest_plasma_frequency_eV": 1.8, "resistivity_times_mean_free_path_along_best_axis_1e-16_ohm_m2": 24.8, "resistivity_times_mean_free_path_along_worst_axis_1e-16_ohm_m2": 41.9, "spin_polarisation_of_current_percent": 2}, "ground_state": {"method": "r²SCAN", "program": "dft", "energy_above_hull_meV_per_atom": 58, "magnetic_order": "ferrimagnetic", "kind_of_order_is_decided_in_this_method": false}, "notes_on_the_results": {"notes": ["The plasma frequency is 1.80 eV in the ab plane and 1.35 along c, with a root mean square of 1.66.", "The resistivity times λ is 24.8 × 10⁻¹⁶ Ω m² in the ab plane and 41.9 along c, with a harmonic mean of 28.7.", "The mean plasma frequency is 1.19 eV for the majority spin and 1.16 eV for the minority spin, which add in squares. In these sums the two spins have 0.44 and 0.40 states per eV and atom, with root-mean-square velocities of 1.41 and 1.45 × 10⁵ m/s. With one relaxation time, the current's spin polarisation is 2%, in favour of the majority spin.", "The remaining notes are on the crystal's structure and ground state.", "The magnetic order is undecided, since the lowest states are too close to rank with confidence.", "In its magnetic order, a distortion shifts atoms by up to 0.04 Å, which is averaged out in the structure that is given."]}, "run_times": {"this_property": ["r²SCAN single point with band energies, 8 runs (16 atoms, 792 k-points, spin-polarised): from 1.8 min (bands at 500 k-points) to 12 min (bands at 320 k-points) on 16 vCPUs, summing to 47 min.", "BoltzTraP2, band interpolation and Boltzmann transport, 4 runs (16 atoms): from 5 s (27 bands, 66 irreducible k-points) to 11 s (27 bands, 1,001 irreducible k-points) on 4 vCPUs (AMD EPYC), summing to 28 s.", "Together these used 13 vCPU-hours."]}}